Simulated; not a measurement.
{"formula": "Tl2PbHgO2", "space_group": "P2_1/m", "property": "relaxed structure and formation energy", "method": {"name": "r²SCAN+rVV10", "program": "dft"}, "notes": ["The values with spin–orbit coupling rest on a further run, with no atom moved. All the others leave it out. In our tests on four compounds of Pb, formation energies lay 0.12 eV per atom below measured enthalpies on average without the coupling, and 0.03 below with it.", "The hull is built from a list of measured and predicted phases of these elements, in the same method. Most of those were relaxed by a learned potential and then loosely by DFT, which in a few left the potential's cell as it was.", "Without spin–orbit coupling, which lowers free atoms of Tl, Pb, Bi and Po, the cohesive energy is too high.", "A label such as Tl1 counts that element's sites, in the structure's order.", "The formation energy is relative to hcp Tl, fcc Pb, solid Hg and O₂ molecules.", "Our list of phases has no other structure of this formula, so none was compared."], "caution": "Some of these results are doubtful; see the notes after them.", "values": {"formation_energy_eV_per_atom": -0.715, "energy_above_hull_meV_per_atom": 48, "cohesive_energy_eV_per_atom": 3.09, "band_gap_eV": 0.3, "gap_is_direct": false, "least_direct_gap_eV": 0.47, "density_g_per_cm3": 9.88, "volume_Å3_per_atom": 23.76, "magnetic_order": "none", "formation_energy_with_spin_orbit_eV_per_atom": -0.632, "band_gap_with_spin_orbit_eV": 0.26, "least_direct_gap_with_spin_orbit_eV": 0.4, "dimensions_of_bonding": 3, "is_polar": false, "nearest_neighbours_Å": {"Tl–O": 2.3, "Pb–O": 2.32, "Tl–Hg": 3.26}, "neighbours": {"Tl1": "2 O at 2.36 Å (78° apart) and 1 Hg at 3.26 Å", "Tl2": "2 O at 2.30 Å (78° apart), 1 Tl at 3.47 Å, 4 Hg (1 at 3.60, 2 at 3.64 and 1 at 3.65 Å) and 1 Pb at 3.61 Å", "Pb": "4 O at 2.32 Å, 3 Hg (1 at 3.43 and 2 at 3.66 Å) and 3 Tl (1 at 3.61, 1 at 3.62 and 1 at 3.63 Å)", "Hg": "5 Tl at 3.26 to 3.65 Å and 3 Pb (1 at 3.43 and 2 at 3.66 Å)", "O": "2 Tl at 2.30 and 2.36 Å and 2 Pb at 2.32 Å [OTl₂Pb₂ tetrahedron, angles 101 to 123°]"}, "shortest_distances_of_other_pairs_Å": {"Pb–Pb": 3.7}, "lowest_mixture_of_other_formulas": [{"formula": "Tl2O", "space_group": "R-3m", "share_of_atoms": 0.5, "formation_energy_eV_per_atom": -0.68, "structure_is_from": "the Materials Project"}, {"formula": "PbO", "space_group": "P4/nmm", "share_of_atoms": 0.333, "formation_energy_eV_per_atom": -1.271, "structure_is_from": "the Materials Project"}, {"formula": "Hg", "share_of_atoms": 0.167}], "energy_above_that_mixture_meV_per_atom": 48}, "structure": {"cell": {"a": 7.239, "b": 5.84, "c": 7.11, "beta": 108.42}, "sites": [["Tl", "2e", 0.0709, 0.25, 0.3994], ["Tl", "2e", 0.8222, 0.25, 0.895], ["Pb", "2e", 0.5615, 0.25, 0.371], ["Hg", "2e", 0.312, 0.25, 0.8724], ["O", "4f", 0.3114, 0.5025, 0.3637]], "relaxed_in": "r²SCAN+rVV10", "before_relaxation": {"source": "a calculated one from the Alexandria database", "space_group": "P2_1/m", "cell": {"a": 7.698, "b": 5.967, "c": 8.058, "beta": 115.22}, "sites": [["Tl", "2e", 0.0701, 0.25, 0.3843], ["Tl", "2e", 0.8143, 0.25, 0.8803], ["Pb", "2e", 0.5485, 0.25, 0.3833], ["Hg", "2e", 0.3311, 0.25, 0.8631], ["O", "4f", 0.3045, 0.5022, 0.3678]]}}, "notes_on_the_results": {"notes": ["DFT reaches this structure both by itself and after a learned potential has taken the relaxation's first steps. No distortion of lower symmetry was looked for, except any that an order of spins or orbitals brings, so the crystal may be unstable against one.", "With a gap as narrow as this crystal's, r²SCAN+rVV10 can put the wrong valley lowest, as it does in Ge.", "Through its 4 O, Pb shares edges with 2 Pb. That count leaves out Tl and Hg.", "The crystal's strongest bonds, judged by their lengths, formed chains before its relaxation, and now form a three-dimensional network. A bond that joins them, Pb–Hg, has shortened from 3.79 to 3.43 Å.", "No moments survive from a start with parallel spins.", "The band gap is indirect, from a point near k = (0, 0.2, 0.5) to Γ. The least direct gap lies at the zone-boundary point k = (0, 0, 0.5). Here k is in the reciprocal axes of the conventional cell.", "Spin–orbit coupling changes the gap by at most a third, and on average narrows the direct gaps by under a third of the least one, so the bands are taken not to be inverted by it.", "In r²SCAN+rVV10, a gap as narrow as this crystal's is often half the real one, or less."], "on_the_method": {"known_error": "On compounds with a large volume per atom in our tests, it missed measured formation enthalpies by 0.06 eV per atom and volumes by 1.7% on average. Its competing phases and elements may have used any of our builds. Put on one zero, their energies agreed within 0.13 meV per atom in nine of ten, but about one magnetic run in fifty ended in another state."}}, "run_times": {"relaxation_and_ground_state": ["The learned potential PET-MAD, first guess at the structure, which DFT may not use (12 atoms): 12 s on 4 vCPUs (AMD EPYC).", "r²SCAN+rVV10 single point, 5 runs (12 atoms): from 10 s (48 k-points, light settings) to 31 s (30 k-points, spin-polarised) on 4 vCPUs (Intel Xeon), summing to 1.7 min.", "r²SCAN+rVV10 single point, 2 runs (12 atoms, 192 k-points): 11 s each on 16 vCPUs (Intel Xeon).", "r²SCAN+rVV10 relaxation, 5 runs (12 atoms): from 4 s (64 k-points, 2 steps) to 32 s (64 k-points, 11 steps) on 16 vCPUs, summing to 72 s.", "r²SCAN+rVV10 single point with band energies, 2 runs (12 atoms, 90 k-points): 15 s (bands at 20 k-points) and 19 s (bands at 151 k-points) on 16 vCPUs (Intel Xeon).", "r²SCAN+rVV10+SOC single point with band energies, 2 runs (12 atoms, 48 k-points): 21 s (bands at 12 k-points) and 22 s (with a search for the band edges over many further k-points) on 16 vCPUs (Intel Xeon).", "Together these used 53 vCPU-minutes."]}}